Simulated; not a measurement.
{"formula": "BiV3O9", "space_group": "C222_1", "property": "electronic permittivity and Born charges", "method": {"name": "HSE06 perturbation theory, with the ions held, on the structure from r²SCAN", "program": "dft", "known_error": "In our tests of HSE06 on 19 crystals without moments, the electronic permittivity was typically 2% from the measured one, and at worst 35% too low."}, "notes": ["The indices and the reflectance, at normal incidence, hold well below the gap and above the vibrations, and the polarisability is by Clausius and Mossotti's relation. A single permittivity is a mean over directions, and the single index and the reflectance follow from the mean electronic permittivity. The principal indices are listed lowest first, and the birefringence is their spread.", "Tensors have x along a and y in the plane of a and b, and a Born tensor is that of the atom at its site's listed position, with a row for each direction of the field. An element's sites are numbered in the structure's order.", "The values leave out spin–orbit coupling.", "The remaining notes are on the crystal's structure and ground state.", "With spin–orbit coupling a gap in r²SCAN is usually too narrow, so it needn't be nearer the real one than the gap without."], "caution": "Some of these results are doubtful; see the notes after them.", "values": {"electronic_permittivity": 4.14, "refractive_index": 2.03, "principal_refractive_indices": [1.984, 2.046, 2.073], "birefringence": 0.09, "reflectance_below_the_gap": 0.116, "electronic_polarisability_Å3_per_formula_unit": 24.3, "electronic_permittivity_tensor": [[4.3, 0, 0], [0, 4.19, 0], [0, 0, 3.93]], "born_charges_e": [{"site": "Bi", "mean": 6.13, "tensor": [[6.78, 0, 0], [0, 6.3, 0.54], [0, -0.52, 5.32]]}, {"site": "V1", "mean": 4.55, "tensor": [[4.98, 0, 0], [0, 4.48, 0.84], [0, -0.91, 4.17]]}, {"site": "V2", "mean": 4.46, "tensor": [[4.39, 0.22, -0.04], [-0.13, 4.61, 0.8], [0.37, -0.51, 4.37]]}, {"site": "O1", "mean": -2.04, "tensor": [[-0.52, 0, -0.2], [0, -0.63, 0], [-0.6, 0, -4.96]]}, {"site": "O2", "mean": -2.04, "tensor": [[-1.04, -0.98, 0.08], [-0.76, -4.5, 0.16], [0.14, 0.51, -0.58]]}, {"site": "O3", "mean": -2.1, "tensor": [[-2.97, -2.09, 0.2], [-2.1, -2.4, 0.13], [0.63, 0.38, -0.92]]}, {"site": "O4", "mean": -2.4, "tensor": [[-2.19, 0.22, 1.18], [0.15, -0.94, -0.05], [1.44, -0.17, -4.08]]}, {"site": "O5", "mean": -2.24, "tensor": [[-3.81, -1.75, -0.48], [-1.96, -1.85, -0.27], [-0.86, -0.47, -1.05]]}]}, "structure": {"cell": {"a": 8.997, "b": 11.779, "c": 7.521}, "sites": [["Bi", "4a", 0.1235, 0, 0], ["V", "4a", 0.7429, 0, 0], ["V", "8c", 0.0279, 0.3239, 0.468], ["O", "4b", 0, 0.3719, 0.25], ["O", "8c", 0.0147, 0.186, 0.4767], ["O", "8c", 0.1265, 0.3884, 0.9262], ["O", "8c", 0.1513, 0.0259, 0.6783], ["O", "8c", 0.1939, 0.3729, 0.5366]], "relaxed_in": "r²SCAN", "starting_structure": "a calculated one from the Alexandria database"}, "ground_state": {"method": "r²SCAN", "program": "dft", "energy_above_hull_meV_per_atom": 45, "magnetic_order": "none"}, "notes_on_the_results": {"notes": ["The structure's stability wasn't tested in HSE06. In r²SCAN a vibration at Γ is imaginary, at 44i cm⁻¹.", "The remaining notes are on the crystal's structure and ground state.", "Without spin–orbit coupling, a wide gap in r²SCAN of an oxide of Bi is typically within about 10% of the measured edge of absorption."]}, "run_times": {"this_property": ["HSE06 single point (26 atoms, 16 k-points): 23 s on 16 vCPUs (AMD EPYC).", "HSE06 DFPT permittivity and Born charges with their ground state (26 atoms, 16 k-points, further k-points of its own for the field's response): 98 s on 32 vCPUs (AMD EPYC).", "Together these used 58 vCPU-minutes."]}}